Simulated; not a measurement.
{"formula": "BaAl2Ge2", "space_group": "Pnma", "property": "electric field gradients and quadrupole couplings", "method": {"name": "r²SCAN", "program": "dft", "known_error": "In our tests on 74 crystals, 83 quadrupole couplings of various elements lay typically 10% from the measured ones, and within 25% four times in five, though small ones can be far off."}, "notes": ["The gradients are for atoms at rest. Vzz is the tensor's principal value of largest size. A coupling is the size of eQVzz/h, for the isotope's tabulated quadrupole moment Q (Stone, IAEA, INDC(NDS)-0833, 2021). A site's number counts its element's sites in the structure's order."], "caution": "Some of these results are doubtful; see the notes after them.", "values": {"sites": {"Ba": {"Vzz_1e21_V_per_m2": -3.87, "asymmetry": 0.63, "isotope": "137Ba", "quadrupole_coupling_size_MHz": 22.1, "highest_NQR_line_MHz": 11.8}, "Al1": {"Vzz_1e21_V_per_m2": -0.93, "asymmetry": 0.57, "Vzz_axis": "along b", "isotope": "27Al", "quadrupole_coupling_size_MHz": 3.29, "highest_NQR_line_MHz": 0.933}, "Al2": {"Vzz_1e21_V_per_m2": -0.57, "asymmetry": 0.42, "Vzz_axis": "at 46° to its shortest bond (to Ge)", "isotope": "27Al", "quadrupole_coupling_size_MHz": 2.01, "highest_NQR_line_MHz": 0.584}, "Ge1": {"Vzz_1e21_V_per_m2": 2.13, "asymmetry": 0.53, "isotope": "73Ge", "quadrupole_coupling_size_MHz": 10.1, "highest_NQR_line_MHz": 1.65}, "Ge2": {"Vzz_1e21_V_per_m2": -1.19, "asymmetry": 0.89, "isotope": "73Ge", "quadrupole_coupling_size_MHz": 5.62, "highest_NQR_line_MHz": 0.874}}}, "structure": {"cell": {"a": 10.271, "b": 4.272, "c": 10.99}, "sites": [["Ba", "4c", 0.2484, 0.25, 0.1752], ["Al", "4c", 0.0411, 0.25, 0.8833], ["Al", "4c", 0.1003, 0.25, 0.4528], ["Ge", "4c", 0.3527, 0.25, 0.4594], ["Ge", "4c", 0.4769, 0.25, 0.843]], "relaxed_in": "r²SCAN", "starting_structure": "a measured one from the Crystallography Open Database"}, "ground_state": {"method": "r²SCAN", "program": "dft", "energy_above_hull_meV_per_atom": 0, "magnetic_order": "none"}, "notes_on_the_results": {"notes": ["By Löwdin's projections, Al1's p orbital along the axis of Vzz holds 0.65 electrons, and the two across it 0.62 each on average; Al2's p orbital along the axis of Vzz holds 0.67 electrons, and the two across it 0.62 each on average. These counts move charge from anions to cations, so they compare only between sites with like neighbours, and to about 0.03 electron. In our tests an imbalance of under 0.2 electron followed the gradient poorly.", "At Ba, Ge1 and Ge2, a coarser mesh of k-points may change the gradient by up to a quarter, or by 0.04 × 10²¹ V/m² where it is small.", "Where the asymmetry is near 1, Vzz's sign and axis say little.", "The remaining notes are on the crystal's structure and ground state.", "The ground state's bands, in r²SCAN, touch or overlap only slightly, and that functional can close a real gap."]}, "run_times": {"this_property": ["r²SCAN single point with electric field gradients, 2 runs (20 atoms): 14 s (192 k-points) and 22 s (384 k-points) on 16 vCPUs (AMD EPYC).", "r²SCAN single point (20 atoms, 192 k-points): 21 s on 16 vCPUs (AMD EPYC).", "Together these used 15 vCPU-minutes."]}}